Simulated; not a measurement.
{"formula": "CaBiVO5", "space_group": "Pbca", "property": "band gap", "method": {"name": "HSE06, without phonons or spin–orbit coupling, but for the values that name the coupling", "program": "dft"}, "notes": ["HSE06's band edges were sought on its k-mesh, at points where the ground state's bands lie at or near their edges, and where its own levels pointed to a narrower gap. So a place that symmetry doesn't fix is usually taken from those bands, and is only rough.", "The change that spin–orbit coupling makes to the gap is from HSE06 made self-consistent with it.", "HSE06's band edges weren't searched for again with the coupling, so its gap with that may really be narrower.", "Coordinates of k are in the reciprocal axes of the conventional cell."], "caution": "The crystal's structure or ground state is in some doubt; see the notes after the results.", "values": {"band_gap_eV": 4.62, "gap_type": "indirect", "valence_top_at": "near k = (0.27, 0, 0)", "conduction_bottom_at": "Γ", "least_direct_gap_eV": 4.68, "least_direct_gap_at": "near k = (0.13, 0, 0)", "band_gap_with_spin_orbit_eV": 4.38, "least_direct_gap_with_spin_orbit_eV": 4.43}, "structure": {"cell": {"a": 5.442, "b": 15.605, "c": 11.184}, "sites": [["Ca", "8c", 0.0059, 0.0527, 0.1408], ["Bi", "8c", 0.044, 0.7326, 0.1526], ["V", "8c", 0.0125, 0.0979, 0.5964], ["O", "8c", 0.0544, 0.1944, 0.6737], ["O", "8c", 0.1246, 0.5237, 0.8172], ["O", "8c", 0.1707, 0.623, 0.0254], ["O", "8c", 0.2057, 0.5669, 0.5476], ["O", "8c", 0.2445, 0.1555, 0.2682]], "relaxed_in": "r²SCAN", "starting_structure": "a measured one from the Crystallography Open Database"}, "ground_state": {"method": "r²SCAN", "program": "dft", "energy_above_hull_meV_per_atom": 0, "band_gap_eV": 3.63, "band_gap_with_spin_orbit_eV": 3.47, "magnetic_order": "none"}, "notes_on_the_results": {"notes": ["The remaining notes are on the crystal's structure and ground state.", "Learned potentials relaxed some other structures of this formula and put them higher, and DFT didn't calculate them, so one may still be lower.", "The ground state's band edges weren't searched for again with spin–orbit coupling, so its gap with that may be too wide."], "on_the_method": {"known_error": "In our tests on 35 oxides of early transition metals to which it gave over 4 eV, HSE06's gap was always wider than the measured one, mostly an edge of absorption, by 1.0 eV on average."}}, "run_times": {"this_property": ["HSE06 single point with band energies, 2 runs (64 atoms, 6 k-points): 58 s (bands at 2 k-points) and 91 s (bands at 8 k-points) on 32 vCPUs (AMD EPYC).", "HSE06+SOC single point with band energies (64 atoms, 6 k-points, bands at 2 k-points): 8.7 min on 32 vCPUs (AMD EPYC).", "Together these used 6.0 vCPU-hours."]}}